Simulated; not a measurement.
{"formula": "PaS2Cl", "space_group": "Cmcm", "property": "electric field gradients and quadrupole couplings", "method": {"name": "r²SCAN+rVV10", "program": "dft", "known_error": "In our tests on 74 crystals, 83 quadrupole couplings of various elements lay typically 10% from the measured ones, and within 25% four times in five, though small ones can be far off."}, "notes": ["The gradients are for atoms at rest. Vzz is the tensor's principal value of largest size. A coupling is the size of eQVzz/h, for the isotope's tabulated quadrupole moment Q (Stone, IAEA, INDC(NDS)-0833, 2021).", "Spin–orbit coupling is left out, which can move the gradients at and beside Pa. In our tests it moved some heavy elements' by next to nothing, and Bi's in Bi₂Se₃ by over half.", "The remaining notes are on the crystal's structure and ground state.", "Few compounds of Pa have been made, so a missing competing phase is likelier than usual."], "caution": "Some of these results are doubtful; see the notes after them.", "values": {"sites": {"Pa": {"Vzz_1e21_V_per_m2": null}, "S": {"Vzz_1e21_V_per_m2": -1.44, "asymmetry": 0.85, "isotope": "33S", "quadrupole_coupling_size_MHz": 2.42, "highest_NQR_line_MHz": 1.35}, "Cl": {"Vzz_1e21_V_per_m2": -9.39, "asymmetry": 0.0, "Vzz_axis": "along c", "isotope": "35Cl", "quadrupole_coupling_size_MHz": 18.6, "highest_NQR_line_MHz": 9.28}}}, "structure": {"cell": {"a": 3.852, "b": 11.745, "c": 8.1}, "sites": [["Pa", "4c", 0, 0.2517, 0.25], ["S", "8f", 0, 0.1484, 0.5636], ["Cl", "4c", 0, 0.5833, 0.25]], "relaxed_in": "r²SCAN+rVV10", "starting_structure": "a calculated one from the Alexandria database"}, "ground_state": {"method": "r²SCAN+rVV10", "program": "dft", "energy_above_hull_meV_per_atom": 8, "magnetic_order": "none"}, "notes_on_the_results": {"notes": ["In 10²¹ V/m², Vzz comes out as +34.9 (asymmetry 0.38) at Pa. That isn't given as a value, since the f shell may be partly filled, and this calculation can't be relied on for which of its orbitals are filled.", "By Löwdin's projections, Cl's p orbital along the axis of Vzz holds 1.84 electrons, and the two across it 1.70 each on average. These counts move charge from anions to cations, so they compare only between sites with like neighbours, and to about 0.03 electron. In our tests an imbalance of under 0.2 electron followed the gradient poorly.", "Where the asymmetry is near 1, Vzz's sign and axis say little.", "The remaining notes are on the crystal's structure and ground state.", "In r²SCAN+rVV10, a gap as narrow as this crystal's is often half the real one, or less."]}, "run_times": {"this_property": ["r²SCAN+rVV10 single point with electric field gradients (8 atoms, 240 k-points): 43 s on 4 vCPUs (Intel Xeon).", "r²SCAN+rVV10 single point (8 atoms, 240 k-points): 48 s on 4 vCPUs (Intel Xeon).", "Together these used 6.1 vCPU-minutes."]}}